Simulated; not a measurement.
{"formula": "Cs2CaPaS4", "space_group": "P2/m", "property": "magnetic ground state among collinear orders", "method": {"name": "r²SCAN+rVV10", "program": "dft", "known_error": "On compounds of Ce, Yb and the actinides in our tests, it told rightly whether a magnet has a net moment or is an antiferromagnet in 29 of 41, and gave moments to 30 of 43 that have no magnetic order. Its competing phases and elements may have used any of our builds. Put on one zero, their energies agreed within 0.13 meV per atom in nine of ten, but about one magnetic run in fifty ended in another state."}, "notes": ["The moments are spins alone, and a site's is that within a sphere whose radius is about 0.4 of its atom's shortest bond.", "The values with spin–orbit coupling rest on a further run, with no atom moved and the spins started along c. All the others leave it out.", "Few compounds of Pa have been made, so a missing competing phase is likelier than usual.", "A partly filled 5f shell has several states in r²SCAN, and a calculation can end in one that is up to 0.1 eV per atom above the lowest, with another gap and another ranking of the magnetic orders.", "The moments on protactinium are the spins alone, without the orbital moment, which opposes the spin and is usually as large or larger. The real moments on protactinium, and their order, may be quite different, or they may vanish.", "The fillings of the 5f orbitals in these states weren't compared, so some of the difference between them may not be a coupling of the spins.", "r²SCAN puts the filled 5f levels of protactinium too high and the empty ones too low, so the real gap may be much wider than r²SCAN's.", "With spin–orbit coupling a gap in r²SCAN+rVV10 is usually too narrow, so it needn't be nearer the real one than the gap without."], "caution": "Some of these results are doubtful; see the notes after them.", "structure": {"cell": {"a": 7.148, "b": 4.183, "c": 8.362, "beta": 106.76}, "sites": [["Cs", "1a", 0, 0, 0], ["Cs", "1e", 0.5, 0.5, 0], ["Ca", "1f", 0, 0.5, 0.5], ["Pa", "1g", 0.5, 0, 0.5], ["S", "2m", 0.2426, 0, 0.6834], ["S", "2n", 0.2818, 0.5, 0.3153]], "relaxed_in": "r²SCAN+rVV10", "starting_structure": "a calculated one from the Alexandria database"}, "values": {"magnetic_order": "antiferromagnetic", "kind_of_order_is_decided_in_this_method": true, "net_moment_μB_per_formula_unit": 0.0, "site_moments_μB": {"Pa": [0.92, -0.92]}, "with_spin_orbit": {"sizes_of_spin_moments_μB": {"Pa": 0.84}}, "without_it_on_the_same_k_points": {"sizes_of_spin_moments_μB": {"Pa": 0.92}}, "list_of_orders": [{"order": "spins opposed in all of the Pa–Pa pairs at 4.11 Å, none at 7.15 Å and none at 8.38 Å", "energy_meV_per_magnetic_atom": -91}, {"order": "the ground state's order (spins opposed in all of the Pa–Pa pairs at 4.11 Å, none at 7.15 Å and all at 8.38 Å)", "energy_meV_per_magnetic_atom": -91}, {"order": "spins opposed in all of the Pa–Pa pairs at 4.11 Å, none at 7.15 Å and half at 8.38 Å", "energy_meV_per_magnetic_atom": -91}, {"order": "spins opposed in all of the Pa–Pa pairs at 4.11 Å, half at 7.15 Å and half at 8.38 Å", "energy_meV_per_magnetic_atom": -91}, {"order": "parallel spins", "energy_meV_per_magnetic_atom": 0}]}, "ground_state": {"method": "r²SCAN+rVV10", "program": "dft", "energy_above_hull_meV_per_atom": 0}, "notes_on_the_results": {"notes": ["By their coarse meshes of k-points, the list's energies can be several meV off.", "Spins are opposed in all of the Pa–Pa pairs at 4.18 Å. The spins form alternating (011) layers, 3.7 Å apart.", "This is the lowest state found from 12 collinear starts. The list's distances and energies, per Pa, are from rougher runs with fewer k-points, on the structure relaxed from parallel spins. With the two compared states relaxed and with the full k-points, this state lies 110 meV per Pa below parallel spins. The list leaves out further states, from −91 up. In the list, the state at 0 is a metal."]}}